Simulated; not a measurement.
{"formula": "SrCa3Pt", "space_group": "Cmmm", "property": "optical response and colour of a metal", "method": {"name": "r²SCAN", "program": "dft", "known_error": "In our tests on 21 metals, its reflectance near 633 nm missed the measured one by 4 percentage points in the median, but by 19 to 28 in copper, TiN and AuAl₂, and in an earlier test by 38 in VN."}, "notes": ["The spectrum is that of independent particles, without local fields or spin–orbit coupling. The free electrons' damping isn't calculated, but taken as 0.1 eV. The transitions between bands are smeared by 0.1 eV, and their lifetimes, which would smooth peaks and dips, are left out.", "A reflectance is a flat surface's at normal incidence, and the colour is that of its mirror reflection in daylight. They and ε are means over polarisations. The film is free-standing and has that mean ε, and the sunlight is AM1.5G. The sphere is far smaller than the wavelength, and a value for a range is a mean over photon energy.", "The lowest plasmon is taken as the first energy at which ε₁ rises through zero with an ε₂ under 2, or under 5 if that zero is sharp. The strongest peak of energy loss can lie far higher. Over 8 eV ε₁ often grazes zero, so the plasmon can be many eV wide, and another zero could have counted. Its energy hasn't been tested against measurement."], "values": {"unscreened_plasma_energy_of_free_electrons_eV": 2.36, "least_unscreened_plasma_energy_over_polarisations_eV": 2.25, "polarisation_of_plasmon_and_onset": "along a", "lowest_plasmon_eV": 8.59, "interband_onset_eV": null, "reflectance_percent": {"450 nm": 44, "550 nm": 62, "633 nm": 65, "650 nm": 65}, "permittivity_at_633_nm": {"ε1": -7.6, "ε2": 7.6}, "interband_ε2": {"0.5 eV": 79, "0.75 eV": 43, "1 eV": 29, "1.25 eV": 19, "1.5 eV": 13, "2 eV": 7.1, "3 eV": 3.5, "5 eV": 2.5}, "plasmonic_quality_−ε1/ε2_at_633_nm": 1.0, "colour_CIELAB": {"L*": 83, "a*": -4, "b*": 17, "C*": 18}, "sunlight_absorbed_by_an_opaque_piece_percent": 36, "daylight_through_a_10_nm_film_percent": 54, "width_of_hyperbolic_range_eV": 0.0, "absorption_of_a_small_sphere_in_water_um2_per_um3": {"400 to 700 nm": 51, "700 to 1350 nm": 7.0}, "mean_interband_ε2_from_800_to_2500_nm": 33}, "structure": {"cell": {"a": 10.744, "b": 15.601, "c": 4.216}, "sites": [["Sr", "4i", 0, 0.2954, 0], ["Ca", "2a", 0, 0, 0], ["Ca", "2c", 0.5, 0, 0.5], ["Ca", "8q", 0.2132, 0.1208, 0.5], ["Pt", "4g", 0.2891, 0, 0]], "relaxed_in": "r²SCAN", "starting_structure": "a calculated one from the Open Quantum Materials Database"}, "ground_state": {"method": "r²SCAN", "program": "dft", "energy_above_hull_meV_per_atom": 33, "magnetic_order": "none"}, "notes_on_the_results": {"notes": ["The free electrons' plasma energy is 2.36 eV (2.5 along a, 2.2 along b and 2.3 along c). The plasmon is given for light polarised along a, where the crystal conducts best. That polarisation's ε₁ first rises through zero at 4.57 eV, but with an ε₂ of 2.7 that is too damped to count as a plasmon. With such a loss a zero counts only if its width is under a fifth of its energy, and this one's width is 2.81 eV. The lowest zero that is sharp, or has little loss, is the plasmon at 8.59 eV.", "Up to 8 eV, the mean ε₂ of the transitions between bands has a local peak of 4.5 at 3.8 eV. For light polarised along a, the ε₂ of the transitions between bands is already over 1 at 0.3 eV, the lowest energy that is looked at, so no onset is given. A clear window, in which it stays under 1 just above the plasmon, is looked for only where the plasmon lies under 5 eV.", "At 633 nm, by axis, ε is −7.7 + 9.2i along a, −8.9 + 5.3i along b and −6.2 + 8.3i along c. Depending on the polarisation, it reflects 63% along a, 74% along b and 59% along c, a contrast of 14 points by the unrounded values.", "Between 0.5 and 5 eV, a small sphere of it in water absorbs with its most prominent peak at 2.63 eV, where its cross-section for each volume is 84 μm² per μm³ and ε is −3.1 + 2.8i for the polarisation that absorbs most. The sphere's plasmon needs ε₁ near −3.5 and a small ε₂.", "From 3.32 eV to 3.73 eV, ε₁ is negative for one polarisation and positive for another, and that is the widest of several such stretches. But to count as hyperbolic it has to be larger in size than ε₂ in both, and no such range is 0.05 eV wide. Within that stretch it comes nearest at 3.56 eV, where ε is −0.58 + 3.9i along a, 0.51 + 3.9i along b and −1.2 + 4.9i along c."]}, "run_times": {"this_property": ["r²SCAN single point with independent-particle optics (10 atoms, 168 k-points, 84-point k-mesh for the optics, 203 bands, k·p interpolation between the k-points): 2.4 min on 4 vCPUs (AMD EPYC)."]}}